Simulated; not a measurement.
{"formula": "Li2PaSbO6", "space_group": "R-3", "property": "effective masses", "method": {"name": "r²SCAN without spin–orbit coupling or phonons, as the bare bands' conductivity masses, averaged over each edge's carriers at 300 K", "program": "The DFT code and BoltzTraP2 26.3.1"}, "notes": ["A carrier's mass is the harmonic mean over directions.", "The distance to the next band is the least at one k-point, among the states within 0.1 eV of the edge.", "Values are capped at 50 mₑ. A heavier mass is only rough, and the interpolation's noise can make it far too light.", "In reality an actinide's 5f bands are much changed by spin–orbit coupling and by correlation, which are left out, so the figures for any edge that is made of them are only a rough guide.", "Coordinates of k are in the reciprocal axes of the conventional cell.", "The remaining notes are on the crystal's structure and ground state.", "Few compounds of Pa have been made, so a missing competing phase is likelier than usual.", "Where empty 5f levels set the gap, that in r²SCAN can be far narrower than a hybrid functional's, and we haven't tested it against measurement.", "With spin–orbit coupling a gap in r²SCAN is usually too narrow, so it needn't be nearer the real one than the gap without."], "caution": "Some of these results are doubtful; see the notes after them.", "structure": {"cell": {"a": 5.217, "c": 15.005}, "sites": [["Li", "6c", 0, 0, 0.2091], ["Pa", "3a", 0, 0, 0], ["Sb", "3b", 0, 0, 0.5], ["O", "18f", 0.0075, 0.3673, 0.2419]], "relaxed_in": "r²SCAN", "starting_structure": "a calculated one from the Alexandria database"}, "values": {"electron_mass_mₑ": 39, "electron_masses_by_direction_mₑ": {"in the ab plane": 30, "along c": "over 50"}, "electron_density_of_states_mass_mₑ": 44, "effective_density_of_conduction_states_at_300_K_per_cm3": 7.3e+21, "conduction_bottom_at": "zone-boundary point k = (0, 0, 1.5)", "distance_to_the_next_conduction_band_eV": 0.01, "hole_mass_mₑ": 1.3, "hole_masses_by_direction_mₑ": {"in the ab plane": 1.7, "along c": 0.96}, "hole_density_of_states_mass_mₑ": 4.0, "effective_density_of_valence_states_at_300_K_per_cm3": 2e+20, "valence_top_at": "zone-boundary point k = (0.5, 0, 0.5)", "distance_to_the_next_valence_band_eV": 0.44}, "ground_state": {"method": "r²SCAN", "program": "dft", "energy_above_hull_meV_per_atom": 19, "magnetic_order": "none"}, "notes_on_the_results": {"notes": ["The conduction band comes within 0.02 eV of its bottom at the zone-boundary point k = (0.5, 0, 0.5) too.", "Electrons, whose edge lies at the zone-boundary point k = (0, 0, 1.5): 30.5 mₑ in the ab plane and 88 along c, with a harmonic mean of 39.0. Their band comes within 0.02 eV of that edge at the zone-boundary point k = (0.5, 0, 0.5), where the gap counts as direct. Their density-of-states mass, with all bands and valleys, is 44.1 mₑ. At the edge's own wavevector, the next band lies 0.10 eV higher. Among the states within 0.1 eV of the edge, that vertical distance falls to about 0.01 eV.", "HSE06 puts a band edge in another valley, so the masses may differ from these."], "on_the_method": {"known_error": "We have no test on bands as narrow as its electrons', whose masses depend strongly on the functional, and whose real carriers often hop as small polarons."}}, "run_times": {"this_property": ["r²SCAN single point with band energies (10 atoms, 98 k-points, bands at 78 k-points): 14 s on 4 vCPUs (Intel Xeon).", "r²SCAN single point with band energies, 4 runs (10 atoms, 98 k-points): from 6 s (bands at 265 k-points) to 14 s (bands at 320 k-points) on 16 vCPUs (Intel Xeon), summing to 43 s.", "BoltzTraP2, band interpolation and Boltzmann transport (10 atoms, 6 bands, 598 irreducible k-points): 9 s on 4 vCPUs (AMD EPYC).", "Together these used 13 vCPU-minutes."]}}